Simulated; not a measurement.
{"formula": "Fe3NiAs2", "space_group": "Pmc2_1", "property": "band gap", "method": {"name": "HSE06, without phonons or spin–orbit coupling", "program": "dft", "known_error": "In our tests HSE06 closed several narrow gaps, of up to 0.3 eV, and an optical one of 0.75 eV. A zero can also be false where the real crystal has a lower symmetry."}, "notes": ["The run keeps the crystal's symmetry, so it could miss a gap that needs orbitals or charges to order.", "The remaining notes are on the crystal's structure and ground state.", "r²SCAN puts the magnetic metals Cr, Fe and Co too low in energy beside many of their compounds, so one that has been made can seem unstable, most of all where that element is among its competing phases.", "r²SCAN can give a metal moments that are too large, or that the real one lacks, and can choose the wrong order."], "caution": "The crystal's structure or ground state is in some doubt; see the notes after the results.", "structure": {"cell": {"a": 3.444, "b": 7.278, "c": 6.559}, "sites": [["Fe", "2a", 0, 0.0192, -0.008], ["Fe", "2a", 0, 0.341, 0.5], ["Fe", "2b", 0.5, 0.1551, 0.7021], ["Ni", "2b", 0.5, 0.4861, 0.2393], ["As", "2a", 0, 0.3442, 0.8927], ["As", "2b", 0.5, 0.1693, 0.3027]], "relaxed_in": "r²SCAN", "starting_structure": "a guess, made by putting other elements into another crystal's structure, and relaxing or resizing it with learned potentials"}, "values": {"band_gap_eV": 0.0}, "ground_state": {"method": "r²SCAN", "program": "dft", "energy_above_hull_meV_per_atom": 124, "band_gap_eV": 0.0, "magnetic_order": "antiferromagnetic"}, "notes_on_the_results": {"notes": ["The remaining notes are on the crystal's structure and ground state.", "The crystal's relaxation moved far from the starting structure."]}, "run_times": {"this_property": ["HSE06 single point with band energies (24 atoms, 40 k-points, bands at 14 k-points, spin-polarised): 5.6 min on 32 vCPUs (Intel Xeon).", "HSE06 single point (24 atoms, 40 k-points, spin-polarised): 7.1 min on 16 vCPUs (Intel Xeon).", "Together these used 4.9 vCPU-hours."]}}